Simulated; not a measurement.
{"formula": "NaLi2YCl6", "space_group": "R3", "property": "relaxed structure and formation energy", "method": {"name": "r²SCAN", "program": "dft", "known_error": "On oxides and halides in our tests, it missed measured formation enthalpies by 0.07 eV per atom and volumes by 1% on average. Its competing phases and elements may have used any of our builds. Put on one zero, their energies agreed within 0.13 meV per atom in nine of ten, but about one magnetic run in fifty ended in another state."}, "notes": ["A learned potential took the relaxation's first steps, and DFT finished it. No distortion of lower symmetry was looked for, except any that an order of spins or orbitals brings, so the crystal may be unstable against one.", "The hull is built from a list of measured and predicted phases of these elements, in the same method. Most of those were relaxed by a learned potential and then loosely by DFT, which in a few left the potential's cell as it was.", "In our tests the cohesive energies of 22 transition metals missed by 0.4 eV per atom on average, and a compound carries its elements' errors in proportion.", "A label such as Li1 counts that element's sites, in the structure's order.", "The formation energy is relative to bcc Na, bcc Li, hcp Y (ferromagnetic in r²SCAN, unlike the real metal; the moments lower that metal by about 40 meV per Y atom) and Cl₂ molecules.", "Our list of phases has no other structure of this formula, so none was compared.", "The gap of a halide in r²SCAN is typically 25 to 35% too narrow, by our tests."], "structure": {"cell": {"a": 6.622, "c": 18.201}, "sites": [["Na", "3a", 0, 0, 0], ["Li", "3a", 0, 0, 0.2008], ["Li", "3a", 0, 0, 0.7041], ["Y", "3a", 0, 0, 0.5075], ["Cl", "9b", 0.0191, 0.3422, 0.7707], ["Cl", "9b", 0.0442, 0.6987, 0.2682]], "relaxed_in": "r²SCAN", "before_relaxation": {"source": "a calculated one from the Alexandria database", "space_group": "R3", "cell": {"a": 6.698, "c": 18.381}, "sites": [["Na", "3a", 0, 0, 0], ["Li", "3a", 0, 0, 0.2014], ["Li", "3a", 0, 0, 0.7062], ["Y", "3a", 0, 0, 0.5085], ["Cl", "9b", 0.0172, 0.342, 0.7719], ["Cl", "9b", 0.0477, 0.701, 0.2688]]}}, "values": {"formation_energy_eV_per_atom": -2.298, "energy_above_hull_meV_per_atom": 5, "cohesive_energy_eV_per_atom": 3.91, "band_gap_eV": 5.71, "gap_is_direct": false, "least_direct_gap_eV": 5.76, "density_g_per_cm3": 2.44, "volume_Å3_per_atom": 23.04, "magnetic_order": "none", "dimensions_of_bonding": 3, "is_polar": true, "nearest_neighbours_Å": {"Li–Cl": 2.48, "Y–Cl": 2.64, "Na–Cl": 2.73}, "neighbours": {"Na": "6 Cl (3 at 2.73 and 3 at 2.84 Å) [NaCl₆ octahedron, angles 80 to 103°]", "Li1": "6 Cl (3 at 2.48 and 3 at 2.75 Å) [LiCl₆ octahedron, uneven bonds, angles 83 to 98°]", "Li2": "6 Cl (3 at 2.52 and 3 at 2.76 Å) [LiCl₆ octahedron, angles 79 to 99°]", "Y": "6 Cl (3 at 2.64 and 3 at 2.65 Å) [YCl₆ octahedron, angles 83 to 98°]", "Cl1": "2 Li at 2.52 and 2.75 Å, 1 Y at 2.64 Å and 1 Na at 2.84 Å", "Cl2": "2 Li at 2.48 and 2.76 Å, 1 Y at 2.65 Å and 1 Na at 2.73 Å"}, "shortest_distances_of_other_pairs_Å": {"Li–Y": 3.58, "Na–Li": 3.65}, "lowest_mixture_of_other_formulas": [{"formula": "LiCl", "space_group": "Fm-3m", "share_of_atoms": 0.4, "formation_energy_eV_per_atom": -2.071, "structure_is_from": "the Materials Project"}, {"formula": "Na3YCl6", "space_group": "R3", "share_of_atoms": 0.333, "formation_energy_eV_per_atom": -2.322, "structure_is_by_analogy": true}, {"formula": "YCl3", "space_group": "C2/m", "share_of_atoms": 0.267, "formation_energy_eV_per_atom": -2.627, "structure_is_from": "the Materials Project"}], "energy_above_that_mixture_meV_per_atom": 5}, "notes_on_the_results": {"notes": ["Through its 6 Cl, Na shares a face with 1 Li, edges with 3 Li, and corners with 3 Li and 6 Y. Through its 6 Cl, Li1 shares a face with 1 Na, edges with 3 Y, and corners with 3 Na and 6 Li (Li–Cl–Li 134 to 140°). Through its 6 Cl, Li2 shares a face with 1 Y, edges with 3 Na, and corners with 6 Li (Li–Cl–Li 134 to 140°) and 3 Y. Through its 6 Cl, Y shares a face with 1 Li, edges with 3 Li, and corners with 6 Na and 3 Li.", "The Na₃YCl₆ in the mixture lies 8 meV per atom below a measured form, which is in space group P2_1/c (COD 2203822).", "No moments survive from a start with parallel spins.", "The band gap is indirect, from Γ to the zone-boundary point k = (0, 0.5, 1). The least direct gap lies at the zone-boundary point k = (0, 0.5, 1). Here k is in the reciprocal axes of the conventional cell."]}, "run_times": {"relaxation_and_ground_state": ["The learned potential PET-MAD, first guess at the structure, which DFT may not use (10 atoms): 15 s on 4 vCPUs (AMD EPYC).", "r²SCAN single point, 2 runs (10 atoms): 9 s (50 k-points, spin-polarised) and 20 s (196 k-points) on 4 vCPUs (Intel Xeon).", "r²SCAN relaxation (10 atoms, 50 k-points, 5 steps): 14 s on 4 vCPUs (Intel Xeon).", "r²SCAN single point with band energies, 3 runs (10 atoms, 50 k-points): from 17 s (bands at 30 k-points) to 35 s (bands at 64 k-points) on 4 vCPUs (Intel Xeon), summing to 74 s.", "Together these used 8.8 vCPU-minutes."]}}